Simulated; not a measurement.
{"formula": "NaLi2LaAs2", "space_group": "P-3m1", "property": "band gap", "method": {"name": "HSE06, without phonons or spin–orbit coupling, but for the values that name the coupling", "program": "dft", "known_error": "In our tests on 150 semiconductors to which it gave 1 to 4 eV, HSE06 missed the measured gap by 0.3 eV on average, and was up to about 1 eV too narrow in ionic ones."}, "notes": ["In our tests on 16 gaps under 4 eV, HSE06 with the coupling was 0.2 eV narrower than measured on average, and it can be 1 eV narrower in an ionic crystal."], "values": {"band_gap_eV": 1.03, "gap_type": "indirect", "valence_top_at": "Γ", "conduction_bottom_at": "L", "least_direct_gap_eV": 1.63, "least_direct_gap_at": "L", "band_gap_with_spin_orbit_eV": 0.98}, "structure": {"cell": {"a": 4.435, "c": 7.255}, "sites": [["Na", "1a", 0, 0, 0], ["Li", "2d", "1/3", "2/3", 0.1554], ["La", "1b", 0, 0, 0.5], ["As", "2d", "1/3", "2/3", 0.7511]], "relaxed_in": "r²SCAN", "starting_structure": "a calculated one, made by putting other elements into a structure from the Materials Project or the Crystallography Open Database and relaxing it with the learned potential PET-OMat"}, "ground_state": {"method": "r²SCAN", "program": "dft", "energy_above_hull_meV_per_atom": 0, "band_gap_eV": 0.96, "magnetic_order": "none"}, "notes_on_the_results": {"notes": ["The gap with spin–orbit coupling is HSE06's, less the 0.05 eV that the coupling takes from the gap in r²SCAN on this structure."]}, "run_times": {"this_property": ["HSE06 single point (6 atoms, 144 k-points): 11 s on 16 vCPUs (AMD EPYC).", "r²SCAN+SOC single point with band energies (6 atoms, 100 k-points, with a search for the band edges over many further k-points): 5 s on 16 vCPUs (AMD EPYC).", "Together these used 4.3 vCPU-minutes.", "Of these, the runs added for a study of the band edges with spin–orbit coupling (methods run: r²SCAN+SOC) used 80 vCPU-seconds.", "A calculation may also rest on runs that weren't added for it."]}}